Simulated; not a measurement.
{"formula": "Ni3Zn", "space_group": "Cmmm", "property": "electric field gradients and quadrupole couplings", "method": {"name": "r²SCAN", "program": "our DFT code", "known_error": "In our tests on 74 crystals, none a known magnet or with a U, 83 quadrupole couplings lay typically 10% from the measured ones, but small ones can be far off, and in four salts with nearly degenerate d orbitals Fe's Mössbauer splittings were mostly 1.6 to 3 times too large."}, "notes": ["The gradients are for atoms at rest. Vzz is the tensor's principal value of largest size. A coupling is the size of eQVzz/h, for the isotope's tabulated quadrupole moment Q (Stone, IAEA, INDC(NDS)-0833, 2021). A site's number counts its element's sites in the structure's order.", "The gradients are those of the magnetic state, whose order, uneven filling of the orbitals or slight distortion can give a site a gradient or an asymmetry that the structure's symmetry forbids. Where it makes a site's atoms differ, the largest is given. An NQR line leaves out the hyperfine field of that order, which would split it.", "The remaining notes are on the crystal's structure and ground state.", "r²SCAN can give a metal moments that are too large, or that the real one lacks, and can choose the wrong order."], "caution": "Some of these results are doubtful; see the notes after them.", "structure": {"cell": {"a": 5.068, "b": 6.868, "c": 2.528}, "sites": [["Ni", "2a", 0, 0, 0], ["Ni", "4f", 0.25, 0.25, 0.5], ["Zn", "2b", 0.5, 0, 0]], "relaxed_in": "r²SCAN", "starting_structure": "a calculated one from the Alexandria database"}, "values": {"sites": {"Ni1": {"Vzz_1e21_V_per_m2": 2.65, "asymmetry": 0.18, "isotope": "61Ni", "quadrupole_coupling_size_MHz": 10.4, "highest_NQR_line_MHz": 5.21}, "Ni2": {"Vzz_1e21_V_per_m2": -1.95, "asymmetry": 0.47, "isotope": "61Ni", "quadrupole_coupling_size_MHz": 7.63, "highest_NQR_line_MHz": 3.95}, "Zn": {"Vzz_1e21_V_per_m2": 2.27, "asymmetry": 0.37, "Vzz_axis": "along c (towards a neighbouring Zn)", "isotope": "67Zn", "quadrupole_coupling_size_MHz": 6.68, "highest_NQR_line_MHz": 1.96}}}, "ground_state": {"method": "r²SCAN", "program": "our DFT code", "energy_above_hull_meV_per_atom": 29, "magnetic_order": "ferromagnetic"}, "notes_on_the_results": {"notes": ["The gradient at Ni1 and Ni2 is less sure than the known error says. In our repeats of gradients over 0.3 × 10²¹ V/m² that passed our other checks, our DFT code's and VASP's sizes differed by over a quarter at 17 of 48 sites of Ni and 12 of 44 of Ir, against 4% of all others.", "At Ni1 and Ni2, a coarser mesh of k-points may change the gradient by up to a quarter, or by 0.04 × 10²¹ V/m² where it is small.", "The remaining notes are on the crystal's structure and ground state.", "Another structure of this formula, one from the Materials Project in space group I4/mmm, lies 9 meV per atom below the crystal."]}, "run_times": {"this_property": ["Our DFT code, r²SCAN single point with electric field gradients, 2 runs (4 atoms, spin-polarised): 76 s (8,704 k-points) and 4.2 min (22,264 k-points) on 16 vCPUs (Intel Xeon)."]}}